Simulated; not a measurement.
{"formula": "C2H8Cl2CuN4", "space_group": "C2/c", "property": "surface energy and band edges", "of": {"face": "(0 0 1)", "termination": "NCl, with Cu at 0.25 Å beneath it as cut"}, "method": {"name": "r²SCAN+rVV10 on a slab, with HSE06 for the band edges that are marked so", "program": "dft", "known_error": "Magnets with a gap are untested, and on ten faces of other crystals ionisation energies were on average 0.8 eV too low in r²SCAN and 0.4 eV off in HSE06, and up to 1.7 and 1.1 too low."}, "notes": ["The slab was started in the crystal's magnetic order, and no other was tried at the face.", "The band edges are the crystal's own, and leave out the face's states in the gap.", "Layers, chains or molecules can stay where the learned potential left them, with forces under the limit, so the outer atoms' moves are unsure.", "The moments are sizes, for each element's outermost atoms, however deep those lie. Each is within a sphere whose radius is about 0.4 of its atom's shortest bond, so a change in that bond at the face changes the value by that alone.", "The slab's atoms weren't shaken in DFT, so any distortion that orders the orbitals at the face may have been missed. In our tests with a U on six faces whose ions have a choice of orbitals, shaking lowered two surface energies, by 12 and 23%.", "The slab is bare and stoichiometric. A learned potential (PET-OMat) chose its cut and starting positions, from which r²SCAN+rVV10 relaxed it, with its middle held. A reconstruction may have been missed.", "The remaining notes are on the crystal's structure and ground state.", "r²SCAN makes azides too stable beside N₂. So an azide can seem stable though the real one would release energy by giving off N₂.", "r²SCAN binds monovalent Cu in halides too weakly against divalent Cu and the metal, by 0.3 to 0.5 eV for each Cu atom in our tests against measurement. So it makes the real CuCl, CuBr and CuI unstable, and halides with less Cu too stable.", "Without a U, the gap in r²SCAN+rVV10 of a compound with moments on an open d shell can be several times too narrow.", "r²SCAN+rVV10 can choose the wrong magnetic order, or give one to a crystal that really has none."], "structure": {"cell": {"a": 14.855, "b": 10.998, "c": 10.571, "beta": 120.42}, "sites": [["Cu", "8f", 0.0349, 0.1067, 0.4346], ["C", "8f", 0.1516, 0.4791, 0.8155], ["C", "8f", 0.235, 0.3637, 0.2401], ["N", "8f", 0.0425, 0.0746, 0.9604], ["N", "8f", 0.0827, 0.148, 0.9189], ["N", "8f", 0.1212, 0.2165, 0.8801], ["N", "8f", 0.1752, 0.3902, 0.3142], ["H", "8f", 0.1051, 0.469, 0.8678], ["H", "8f", 0.1088, 0.4455, 0.7033], ["H", "8f", 0.1063, 0.3419, 0.2621], ["H", "8f", 0.1871, 0.3881, 0.1249], ["H", "8f", 0.1938, 0.0822, 0.7096], ["H", "8f", 0.2248, 0.4299, 0.8777], ["H", "8f", 0.2159, 0.3598, 0.4208], ["H", "8f", 0.2538, 0.2674, 0.2516], ["Cl", "8f", 0.0385, 0.31, 0.4629], ["Cl", "8f", 0.1441, 0.1049, 0.3439]], "relaxed_in": "r²SCAN+rVV10", "starting_structure": "a measured one from the Crystallography Open Database", "slab": {"atoms": 204, "thickness_A": 27.3, "surface_cell": {"a": 9.24, "b": 9.24, "gamma": 107.0}}}, "values": {"surface_energy_J_per_m2": 0.25, "ionisation_energy_eV": 6.43, "electron_affinity_eV": 5.05, "ionisation_energy_hse06_eV": 7.23, "electron_affinity_hse06_eV": 4.16, "gap_at_face_eV": 0.97, "filled_surface_states_above_valence_top_eV": 0.28, "empty_surface_states_below_conduction_bottom_eV": 0.12, "tensile_surface_stress_averaged_over_directions_N_per_m": 0.1, "outer_atoms_move_out_from_slab_middle_A": {"Cl": 0.0, "N": -0.19}, "moment_within_spheres_of_topmost_atoms_μB": {"Cu": 0.48}, "their_moment_within_spheres_in_the_crystal_μB": {"Cu": 0.56}}, "ground_state": {"method": "r²SCAN+rVV10", "program": "dft", "energy_above_hull_meV_per_atom": 278, "magnetic_order": "antiferromagnetic"}, "notes_on_the_results": {"notes": ["The cut breaks 2.4 Cu–N (1.99 Å) bonds per nm², besides 2.4 H···Cl (2.33 Å) hydrogen bonds, for the two new faces together.", "Another cut of this face gives 0.19 J/m².", "The remaining notes are on the crystal's structure and ground state.", "Its volume ends 6% smaller than in the measured structure from which it began. The calculation leaves out thermal and zero-point expansion."]}, "run_times": {"this_property": ["The learned potential PET-OMat, first guess at the structure, which DFT may not use (68 atoms): 28 s on 4 vCPUs (AMD EPYC).", "The learned potential PET-OMat, screening and relaxations of candidate slabs, 6 runs: from 10 s (at most 96 atoms) to 30 min (at most 200 atoms, 7 faces) on 16 vCPUs (AMD EPYC), summing to 54 min.", "r²SCAN+rVV10 relaxation in a fixed cell, 12 runs (spin-polarised, cell with vacuum): from 94 s (136 atoms, 4 k-points, 10 steps) to 6.7 min (204 atoms, 9 k-points, 8 steps) on 16 vCPUs, summing to 41 min.", "r²SCAN+rVV10 single point, 22 runs (spin-polarised): from 24 s (68 atoms, 3×3×3 k-mesh) to 8.1 min (204 atoms, 16 k-points, cell with vacuum) on 16 vCPUs, summing to 59 min.", "r²SCAN+rVV10 single point with band energies, 7 runs (spin-polarised): from 28 s (68 atoms, 12 k-points, bands at 1 k-point) to 11 min (204 atoms, 16 k-points, bands at 14 k-points, cell with vacuum) on 16 vCPUs, summing to 31 min.", "HSE06 single point with band energies (68 atoms, 12 k-points, bands at 2 k-points, spin-polarised): 78 s on 32 vCPUs (Intel Xeon).", "HSE06 single point, 6 runs (136 atoms, 4 k-points, spin-polarised, cell with vacuum): 5.0 to 19 min each on 16 vCPUs, summing to 69 min.", "Together these used 68 vCPU-hours.", "These runs were for 6 cuts of its faces together."]}}